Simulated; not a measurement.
{"formula": "Ba3Bi2Se6", "space_group": "C2/m", "property": "point defect", "of": {"defect": "Bi vacancy", "site": ["Bi", "4i", 0.3663, 0, 0.4498]}, "method": {"name": "r²SCAN+rVV10 supercell at one k-point, searched from several starting structures in PBEsol, corrected for its size, and set against HSE06's band edges", "program": "VASP 6.6.1, with our DFT code for the band edges and the permittivity, and pydefect 0.10.1 for the correction"}, "notes": ["Only the nearest neighbours are listed, so longer bonds may be left out.", "The remaining notes are on the crystal's structure and ground state.", "The ground state's band edges weren't searched for again with spin–orbit coupling, so its gap with that may be too wide. The ground state's two gaps alone don't show whether spin–orbit coupling has inverted the bands.", "Without spin–orbit coupling, the gap in r²SCAN+rVV10 of a compound of Pb, Bi or Po can be far wider than the real one, as it is in PbTe and Bi₂Te₃.", "With spin–orbit coupling a gap in r²SCAN+rVV10 is usually too narrow, unless the bands are inverted, so it needn't be nearer the real one than the gap without."], "caution": "Some of these results are doubtful; see the notes after them.", "values": {"host_band_gap_eV": 1.24, "stable_charges": [1, -1, -3], "further_charges_may_be_stable": true, "transition_levels": [{"charges": "+1/-1", "above_valence_band_eV": 0.61, "below_conduction_band_eV": 0.62}, {"charges": "-1/-3", "above_valence_band_eV": 0.96, "below_conduction_band_eV": 0.28}], "formation_energy_with_fermi_level_at_valence_band_top_eV": {"+1": 0.99, "0": 1.99, "-1": 2.22, "-3": 4.13}, "formation_energy_with_fermi_level_in_mid_gap_eV": 1.6, "growth_for_these_energies": {"favours_the_defect": "most", "chemical_potentials_from_elements_at_0_K_eV": {"Bi": -0.9}, "in_equilibrium_with": ["the phases into which the crystal would decompose, in its place", "solid BaSe from the Materials Project", "solid BaBi₂Se₄ (structure by analogy)", "solid BaBiSe₃ from Alexandria"]}, "opposite_growth": {"chemical_potentials_from_elements_at_0_K_eV": {"Bi": 0.0}, "in_equilibrium_with": ["the phases into which the crystal would decompose, in its place", "elemental Bi"], "adds_to_formation_energy_eV": 0.89}}, "structure": {"cell": {"a": 14.861, "b": 4.388, "c": 22.179, "beta": 92.66}, "sites": [["Ba", "4i", 0.0943, 0, 0.3674], ["Ba", "4i", 0.1573, 0, 0.7623], ["Ba", "4i", 0.3656, 0, 0.0455], ["Bi", "4i", 0.1001, 0, 0.1372], ["Bi", "4i", 0.3663, 0, 0.4498], ["Se", "2a", 0, 0, 0], ["Se", "2c", 0, 0, 0.5], ["Se", "4i", 0.1896, 0, 0.2462], ["Se", "4i", 0.256, 0, 0.5797], ["Se", "4i", 0.275, 0, 0.9042], ["Se", "4i", 0.4383, 0, 0.34], ["Se", "4i", 0.4789, 0, 0.1719]], "relaxed_in": "r²SCAN+rVV10", "starting_structure": "a calculated one from the Open Quantum Materials Database"}, "ground_state": {"method": "r²SCAN+rVV10", "program": "our DFT code", "energy_above_hull_meV_per_atom": 50, "magnetic_order": "none"}, "notes_on_the_results": {"notes": ["Charges from +1 to −3 were calculated, in a supercell of 66 atoms whose images lie 9.9 Å apart. There, at one mean-value k-point, away from Γ, VASP relaxed 36 defect structures with PBEsol, and then, with r²SCAN+rVV10, the best at each charge that the defect held. A relaxation stops, often at its first step in the second functional, once it is predicted to gain under 4 meV more in the first or 8 meV in the second, and that gain is counted. One that runs out of steps may have up to 50 meV left. The size correction (after Kumagai and Oba) uses a static permittivity taken as 21 to over 200 by axis. In our DFT code's perturbation theory with r²SCAN a polar vibration is too near zero in frequency to fix the permittivity, and that vibration is taken as real and very soft. Of two sites it is on the one that is lowest at a charge of −3, by 1.36 eV in PBEsol. Its other charges were started only there, and on another site its levels may differ.", "Aligned by the mean electrostatic potential, HSE06's valence-band top lies 0.25 eV below r²SCAN+rVV10's, and its conduction-band bottom 0.08 eV above r²SCAN+rVV10's, whose gap is 0.91 eV with the supercell's settings. These values leave out spin–orbit coupling, which narrows the ground state's gap by 0.31 eV. Unless it is said below, a deep level stays put while those edges move, so its depth changes by that edge's shift.", "The level (+1/−1) takes more than one electron at once (negative U), and there the charge 0 lies 0.38 eV higher. The level (−1/−3) takes more than one electron at once, but there the charge −2 lies 0.00 eV higher with its hole self-trapped (and its self-interaction taken out), so near that a negative U isn't shown.", "At a charge of −3, its 5 nearest Se (at first 2.70 to 3.13 Å away) move by up to 0.2 Å outwards. At a charge of −1, one Se atom nearby moves 1.3 Å away from the site, and then has 1 Se at 2.37 Å. At a charge of +1, one Se atom nearby moves 1.3 Å away from the site, and then has 1 Se at 2.38 Å, while 2 other Se atoms move 0.8 to 1.2 Å towards the site, and 4 atoms have between them formed 2 Se–Se bonds of 2.39 Å.", "These energies put the crystal 50 meV per atom above its competing phases of other formulas, so it is taken as level with them, which narrows the chemical potentials' range or fixes them.", "The following capture's numbers are only for information, and aren't settled, since one of its two states is never stable. At a charge of −2 the defect can capture an electron from the conduction-band bottom, which frees 0.28 eV. The atoms then move, by 6.7 amu^½ Å in mass-weighted distance, and give 0.49 eV to phonons, which is more than that, so it gives off no light. Of that relaxation, 0.05 eV is the correction for the cell's size, mostly for the ions' polarisation beyond it. The motion and its forces are only those within the cell. By the forces that set off that motion, the phonons' mean energy is 14 meV, and so the Huang–Rhys factor is 36. The two states' parabolas cross 0.02 eV up, which is the classical barrier to capture without light. Any error in HSE06's gap passes into these energies. This capture is at the level (−2/−3), 0.95 eV above the valence-band top and 0.28 eV below the conduction-band bottom. That isn't among the levels above, since the state at a charge of −2 misses being stable by 0.00 eV where it comes nearest. In that state the hole traps itself. 65% of its orbital is on one Se, with 19% on another Se nearby. The first Se's 4 bonds to Ba, of 3.14 to 3.20 Å, lengthen by between 0.03 and 0.09 Å. The Se moves 0.45 Å relative to those neighbours.", "At a charge of −1 or above, the vacancy's holes can bond the anions around it in many ways. So further starting structures brought those anions together, or moved one towards the empty site. The most promising new structures, if any, were also relaxed in r²SCAN+rVV10, and count where it finds them clearly lower. A still lower one isn't ruled out. That near the conduction-band bottom, and at so high a charge, (−1/−3) may not lie in the gap at all, given the error of the correction for the cell's size.", "With the Fermi level at the valence-band top, the formation energy is 3.18 eV at a charge of −2. By these runs that charge is never stable."], "on_the_method": {"known_error": "This sort of defect wasn't checked systematically, but donors' levels deeper than 0.1 eV were 0.4 eV from measured ones on average, and anion vacancies' 0.6 eV; formation energies were 0.5 eV off for Schottky and Frenkel pairs, nearly all in halides, and a like calculation of neutral oxygen vacancies was 0.8 eV off."}}, "run_times": {"this_property": ["Our DFT code, r²SCAN single point, 2 runs (22 atoms): 29 s (20 k-points) and 39 s (54 k-points) on 4 vCPUs (Intel Xeon).", "Our DFT code, r²SCAN single point with band energies (22 atoms, 40 k-points, bands at 55 k-points): 36 s on 16 vCPUs (AMD EPYC).", "Our DFT code, r²SCAN single point with band energies (22 atoms, 40 k-points, bands at 36 k-points): 58 s on 4 vCPUs (Intel Xeon 6975P-C).", "Our DFT code, HSE06 single point with band energies (22 atoms, 20 k-points, bands at 4 k-points): 8.6 min on 32 vCPUs (Intel Xeon).", "Our DFT code, r²SCAN single point with band energies (22 atoms, 40 k-points, bands at 4 k-points): 25 s on 16 vCPUs (Intel Xeon).", "Our DFT code, r²SCAN DFPT Γ-point phonons, permittivity and Born charges with their ground state (22 atoms, 40 k-points, further k-points of its own for the field's response): 9.7 min on 16 vCPUs (Intel Xeon).", "Our DFT code, r²SCAN DFPT Γ-point phonons with their ground state (22 atoms, 144 k-points): 19 min on 16 vCPUs (Intel Xeon).", "pydefect, finite-size charge corrections, 46 runs: 2 to 17 s each on 4 vCPUs, summing to 3.0 min.", "Its runs, timed or not, include those on the perfect crystal, and any on an element, but not those behind its hull of competing phases."]}}